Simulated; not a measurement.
{"formula": "Sc3Nb", "space_group": "I4/mmm", "property": "relaxed structure and formation energy", "method": {"name": "r²SCAN", "program": "dft", "known_error": "On alloys and other crystals with few anions or none in our tests, it missed measured formation enthalpies by 0.05 eV per atom and volumes by 1.5% on average. Its competing phases and elements may have used any of our builds. Put on one zero, their energies agreed within 0.13 meV per atom in nine of ten, but about one magnetic run in fifty ended in another state."}, "notes": ["A learned potential took the relaxation's first steps, and DFT finished it. No distortion of lower symmetry was looked for, except any that an order of spins or orbitals brings, so the crystal may be unstable against one.", "The hull is built from a list of measured and predicted phases of these elements, in the same method. Most of those were relaxed by a learned potential and then loosely by DFT, which in a few left the potential's cell as it was.", "In our tests the cohesive energies of 22 transition metals missed by 0.4 eV per atom on average, and a compound carries its elements' errors in proportion.", "The states at the Fermi level are averaged over about 0.1 eV.", "A label such as Sc1 counts that element's sites, in the structure's order.", "The formation energy is relative to hcp Sc (ferromagnetic in r²SCAN, unlike the real metal; the moments lower that metal by about 40 meV per Sc atom) and bcc Nb.", "Our list of phases has no other structure of this formula, so none was compared.", "The relaxed crystal is itself among the listed phases, one from the Materials Project."], "structure": {"cell": {"a": 4.46, "c": 8.924}, "sites": [["Sc", "2a", 0, 0, 0], ["Sc", "4d", 0, 0.5, 0.25], ["Nb", "2b", 0, 0, 0.5]], "relaxed_in": "r²SCAN", "before_relaxation": {"source": "a calculated one from the Alexandria database", "space_group": "I4/mmm", "cell": {"a": 4.446, "c": 8.879}, "sites": [["Sc", "2a", 0, 0, 0], ["Sc", "4d", 0, 0.5, 0.25], ["Nb", "2b", 0, 0, 0.5]]}}, "values": {"formation_energy_eV_per_atom": 0.143, "energy_above_hull_meV_per_atom": 143, "cohesive_energy_eV_per_atom": 4.49, "band_gap_eV": 0.0, "states_at_fermi_level_per_eV_per_atom": 0.79, "unenhanced_sommerfeld_coefficient_mJ_per_K2_per_mol_of_atoms": 1.86, "density_g_per_cm3": 4.26, "volume_Å3_per_atom": 22.19, "magnetic_order": "none", "dimensions_of_bonding": 3, "is_polar": false, "nearest_neighbours_Å": {"Sc–Nb": 3.15, "Sc–Sc": 3.15}, "neighbours": {"Sc1": "4 Nb at 3.15 Å and 8 Sc at 3.15 Å [cuboctahedron]", "Sc2": "8 Sc at 3.15 Å and 4 Nb at 3.15 Å [cuboctahedron]", "Nb": "12 Sc at 3.15 Å [cuboctahedron]"}, "lowest_mixture_of_other_formulas": [{"formula": "Sc", "share_of_atoms": 0.75}, {"formula": "Nb", "share_of_atoms": 0.25}], "energy_above_that_mixture_meV_per_atom": 143}, "notes_on_the_results": {"notes": ["No lower state came from starting with parallel or opposed spins."]}, "run_times": {"relaxation_and_ground_state": ["The learned potential PET-MAD, first guess at the structure, which DFT may not use (4 atoms): 9 s on 4 vCPUs (AMD EPYC).", "r²SCAN single point, 10 runs: from 7 s (4 atoms, 400 k-points, light settings) to 32 s (8 atoms, 216 k-points, spin-polarised, light settings) on 4 vCPUs (Intel Xeon), summing to 2.2 min.", "r²SCAN single point (8 atoms, 256 k-points, spin-polarised, light settings): 16 s on 16 vCPUs (Intel Xeon).", "r²SCAN relaxation (4 atoms, 432 k-points, 5 steps): 15 s on 4 vCPUs (Intel Xeon).", "r²SCAN relaxation (4 atoms, 15×15×15 k-mesh, 4 steps): 12 s on 16 vCPUs (Intel Xeon).", "r²SCAN single point with band energies (4 atoms, 600 k-points, bands at 210 k-points): 13 s on 4 vCPUs (Intel Xeon).", "Together these used 19 vCPU-minutes."]}}